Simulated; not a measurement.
{"formula": "K2B4O7", "space_group": "P-1", "property": "relaxed structure and ground state", "method": {"name": "LAK", "program": "VASP 6.6.1", "in_general": "The crystal is relaxed with density functional theory in VASP, a plane-wave PAW code, using LAK, a meta-GGA functional, with spin. DFT starts from a learned potential's guess (PET-MAD or PET-OMat) where that lies near the starting structure, and from the starting structure too where the guess goes far. A few collinear magnetic orders are tried wherever a moment survives, and the relaxation keeps the starting symmetry unless such an order lowers it. All this is at 0 K, for perfectly ordered crystals, without zero-point energy, spin–orbit coupling, a Hubbard U or long-range dispersion forces. VASP gives the energies, forces and stresses, and our own optimiser moves the atoms and the cell, with the stress corrected for the finite cutoff."}, "structure": {"cell": {"a": 6.482, "b": 9.576, "c": 10.396, "alpha": 89.47, "beta": 77.31, "gamma": 78.87}, "sites": [["K", "2i", 0.1244, 0.126, 0.0426], ["K", "2i", 0.1637, 0.5198, 0.124], ["K", "2i", 0.2447, 1.003, 0.4068], ["K", "2i", 0.2916, 0.6272, 0.5031], ["B", "2i", 0.0463, 0.1532, 0.7318], ["B", "2i", 0.1643, 0.3017, 0.5466], ["B", "2i", 0.3117, 0.9112, 0.7293], ["B", "2i", 0.3108, 0.3132, 0.7491], ["B", "2i", 0.3703, 0.8101, 0.1579], ["B", "2i", 0.3758, 0.5561, 0.8131], ["B", "2i", 0.3803, 0.299, 0.315], ["B", "2i", 0.4467, 0.779, 0.9062], ["O", "2i", 0.0091, 0.2286, 0.6093], ["O", "2i", 0.1552, 0.8728, 0.1823], ["O", "2i", 0.1498, 0.2325, 0.8059], ["O", "2i", 0.1761, 0.0109, 0.6765], ["O", "2i", 0.1762, 0.3226, 0.414], ["O", "2i", 0.2673, 0.4462, 0.8326], ["O", "2i", 0.3036, 0.904, 0.8619], ["O", "2i", 0.297, 0.353, 0.6109], ["O", "2i", 0.3294, 0.6564, 0.9144], ["O", "2i", 0.3475, 0.2551, 0.1902], ["O", "2i", 0.459, 0.8153, 0.639], ["O", "2i", 0.4627, 0.7641, 0.2615], ["O", "2i", 0.4715, 0.4332, 0.3002], ["O", "2i", 0.4929, 0.8037, 0.0327]], "relaxed_in": "LAK", "starting_structure": "a measured one from the Crystallography Open Database", "before_relaxation": {"space_group": "P-1", "cell": {"a": 6.484, "b": 9.604, "c": 10.413, "alpha": 89.28, "beta": 77.25, "gamma": 78.75}, "sites": [["K", "2i", 0.1306, 0.1249, 0.0414], ["K", "2i", 0.1639, 0.52, 0.1255], ["K", "2i", 0.2508, 0.9988, 0.4071], ["K", "2i", 0.2876, 0.6257, 0.5026], ["B", "2i", 0.0498, 0.1547, 0.7321], ["B", "2i", 0.1685, 0.3, 0.5461], ["B", "2i", 0.3088, 0.9112, 0.7296], ["B", "2i", 0.3134, 0.3137, 0.7492], ["B", "2i", 0.3668, 0.8075, 0.1562], ["B", "2i", 0.3747, 0.5566, 0.8119], ["B", "2i", 0.3839, 0.2978, 0.3157], ["B", "2i", 0.4431, 0.7772, 0.9055], ["O", "2i", 0.0119, 0.23, 0.6102], ["O", "2i", 0.1519, 0.8687, 0.181], ["O", "2i", 0.1553, 0.2313, 0.8057], ["O", "2i", 0.1762, 0.0121, 0.6775], ["O", "2i", 0.1803, 0.3206, 0.4147], ["O", "2i", 0.2669, 0.4467, 0.8306], ["O", "2i", 0.2982, 0.9015, 0.8621], ["O", "2i", 0.3034, 0.3501, 0.6101], ["O", "2i", 0.329, 0.6545, 0.9134], ["O", "2i", 0.351, 0.2554, 0.1907], ["O", "2i", 0.4554, 0.8167, 0.639], ["O", "2i", 0.4593, 0.7619, 0.2593], ["O", "2i", 0.4749, 0.431, 0.3019], ["O", "2i", 0.4884, 0.8023, 0.0314]]}}, "values": {"volume_Å3_per_atom": 11.87, "density_g_per_cm3": 2.51, "formation_energy_eV_per_atom": -2.545, "band_gap_eV": 5.24, "least_direct_gap_eV": 5.29, "magnetic_order": "none"}, "measured": ["Measured at an unlisted temperature: a = 6.484 Å, b = 9.604 Å, c = 10.413 Å, α = 89.28°, β = 77.25° and γ = 78.75° (Krogh-Moe, Acta Crystallographica B 28, 3089, 1972; COD 2107366). The relaxed volume is 0.4% smaller. In the measured cell, the relaxed fractional coordinates put every atom within 0.06 Å of its measured place."], "notes_on_the_results": {"notes": ["Relaxed K₂B₄O₇: space group P-1, 52 atoms in the primitive cell, 11.87 Å³ per atom, 2.51 g/cm³", "Neighbours: K1 has 8 O (6 at 2.64 to 2.81 and 2 at 3.20 to 3.26 Å) [2 more O at 3.51 to 3.53 Å]. K2 has 8 O at 2.66 to 3.43 Å [4 more O at 3.53 to 3.61 Å]. K3 has 10 O at 2.72 to 3.38 Å and 1 K at 3.35 Å [1 more O at 3.64 Å]. K4 has 8 O at 2.65 to 2.92 Å [1 more O at 3.34 Å]. B1, B4, B7 and B8 have 4 O at 1.43 to 1.51 Å. B2, B3, B5 and B6 have 3 O at 1.36 to 1.38 Å. O1 and O9 have 2 B at 1.37 to 1.51 Å (117 to 121° apart) and 3 K (1 at 2.65 to 2.66 and 2 at 2.97 to 3.33 Å). O2 and O11 have 2 B at 1.38 to 1.51 Å (120 to 137° apart) and 3 K (2 at 2.80 to 2.88 and 1 at 3.26 to 3.38 Å). O3, O4, O5, O7, O8 and O12 have 2 B at 1.36 to 1.50 Å (117 to 130° apart) and 2 K at 2.64 to 3.06 Å. O6 has 2 B at 1.36 and 1.49 Å (127° apart) and 2 K at 2.69 and 3.01 Å. O10 has 2 B at 1.44 and 1.46 Å (110° apart) and 3 K (1 at 2.74, 1 at 2.77 and 1 at 3.35 Å). O13 has 2 B at 1.38 and 1.51 Å (117° apart) and 3 K (1 at 2.72, 1 at 2.81 and 1 at 2.99 Å). O14 has 2 B at 1.36 and 1.44 Å (132° apart) and 1 K at 2.65 Å. The shortest K–B distance is 3.06 Å and K–K 3.26 Å.", "Formation energy: −2.545 eV per atom, from bcc K (space group Im-3m), α-rhombohedral B (space group R-3m) and O₂ molecules.", "Magnetism: no moments survive from a start with parallel spins.", "Band gap (LAK): 5.24 eV, indirect, from the zone-boundary point k = (0.5, 0.5, 0) to Γ. The least direct gap is 5.29 eV, at Γ. Here k is in the reciprocal axes of the conventional cell."]}, "run_times": {"this_calculation": ["The learned potential PET-MAD, first guess at the structure, which DFT may not use (52 atoms): 28 s on 4 vCPUs (Intel Xeon).", "VASP, LAK single point, 2 runs (52 atoms): 12 min (12 k-points, spin-polarised, light settings) and 19 min (40 k-points) on 16 vCPUs (AMD EPYC).", "The learned potential PET-OMat, finite-difference Hessian to precondition DFT's relaxation (52 atoms): 38 s on 4 vCPUs (AMD EPYC).", "VASP, LAK relaxation (52 atoms, 12 k-points, 7 steps): 31 min on 16 vCPUs (AMD EPYC).", "VASP, LAK single point with band energies (52 atoms, 18 k-points, bands at 90 k-points): 63 min on 16 vCPUs (AMD EPYC).", "Together these used 34 vCPU-hours."]}}